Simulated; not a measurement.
{"formula": "Fr2CrAs2", "space_group": "Ibam", "property": "plasma frequency and Fermi velocity", "method": {"name": "r²SCAN+rVV10", "program": "The DFT code and BoltzTraP2 26.3.1", "known_error": "In our tests on 28 metals, its plasma frequencies missed the measured ones by 13% in the median and were mostly too high, most of all in the magnets Fe and FeSn, at 1.7 and 2.6 times the measured."}, "notes": ["BoltzTraP2 interpolated the bands from 655 irreducible k-points. The sums over the Fermi surface are at 300 K, without spin–orbit coupling. The plasma frequency is Drude's, unscreened. All electrons are taken to have one mean free path λ, which isn't calculated. Correlations that make electrons heavier are left out.", "These are the figures of the magnetic order that is given, and can change much with that order.", "The remaining notes are on the crystal's structure and ground state.", "Nearly all the compounds of Fr from which the hull is built are copies of like elements' compounds, so a missing competing phase is likelier than usual.", "r²SCAN puts the magnetic metals Cr, Fe and Co too low in energy beside many of their compounds, so one that has been made can seem unstable, most of all where that element is among its competing phases.", "r²SCAN+rVV10 can give a metal moments that are too large, or that the real one lacks, and can choose the wrong order."], "values": {"plasma_frequency_eV": 1.65, "rms_fermi_velocity_1e5_m_per_s": 2.42, "resistivity_times_mean_free_path_1e-16_ohm_m2": 48.4, "lowest_plasma_frequency_eV": 0.58, "highest_plasma_frequency_eV": 2.64, "resistivity_times_mean_free_path_along_best_axis_1e-16_ohm_m2": 21.2, "resistivity_times_mean_free_path_along_worst_axis_1e-16_ohm_m2": 206, "spin_polarisation_of_current_percent": 100}, "structure": {"cell": {"a": 7.741, "b": 14.537, "c": 6.531}, "sites": [["Fr", "8j", 0.1538, 0.345, 0], ["Cr", "4a", 0, 0, 0.25], ["As", "8j", 0.1624, 0.0867, 0]], "relaxed_in": "r²SCAN+rVV10", "starting_structure": "a guess, made by putting other elements into another crystal's structure, with its cell estimated from like compounds, by learned potentials and a fit to DFT's volumes"}, "ground_state": {"method": "r²SCAN+rVV10", "program": "dft", "energy_above_hull_meV_per_atom": 23, "magnetic_order": "ferromagnetic"}, "notes_on_the_results": {"notes": ["The plasma frequency is 2.64 eV along c, 0.94 along b and 0.58 along a, with a root mean square of 1.65.", "The resistivity times λ is 21.2 × 10⁻¹⁶ Ω m² along c, 100 along b and 206 along a, with a harmonic mean of 48.4.", "The mean plasma frequency is 1.65 eV for the majority spin and 0.00 eV for the minority spin, which add in squares. In these sums the two spins have 0.65 and 0.00 states per eV and atom. With one relaxation time, the current's spin polarisation is 100%, in favour of the majority spin."]}, "run_times": {"this_property": ["r²SCAN+rVV10 single point with band energies, 7 runs (10 atoms, 256 k-points, spin-polarised): from 1.9 min (bands at 110 k-points) to 5.6 min (bands at 320 k-points) on 16 vCPUs, summing to 21 min.", "BoltzTraP2, band interpolation and Boltzmann transport, 4 runs (10 atoms, 5 bands): from 3 s (48 irreducible k-points) to 6 s (655 irreducible k-points) on 4 vCPUs (AMD EPYC), summing to 16 s.", "Together these used 5.7 vCPU-hours."]}}